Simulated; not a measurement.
{"formula": "CaC2O4", "space_group": "Pmna", "property": "point defect", "of": {"defect": "interstitial H"}, "method": {"name": "HSE06 supercell at one k-point, with the atoms held where r²SCAN left them after a search in PBEsol, and corrected for its size", "program": "VASP 6.6.1, with our DFT code for the band gap and the permittivities, and pydefect 0.10.1 for the correction"}, "notes": ["Charges from +1 to −1 were calculated, in a supercell of 56 atoms whose images lie 9.6 Å apart. There, at one mean-value k-point, away from Γ, VASP relaxed twelve defect structures with PBEsol, and then, with r²SCAN, the best at each charge that the defect held. A relaxation stops, often at its first step in the second functional, once it is predicted to gain under 4 meV more in the first or 8 meV in the second, and that gain is counted. One that runs out of steps may have up to 50 meV left. The size correction (after Kumagai and Oba) uses a static permittivity of 4.1 to 4.5 by axis.", "Only its likeliest places were calculated, so a lower one may have been missed. Only the nearest neighbours are listed, so longer bonds may be left out.", "The remaining notes are on the crystal's structure and ground state.", "The gap in r²SCAN is typically 20 to 30% too narrow, by our tests."], "caution": "Some of these results are doubtful; see the notes after them.", "structure": {"cell": {"a": 7.375, "b": 6.198, "c": 9.56}, "sites": [["Ca", "4h", 0, 0.0911, 0.1797], ["C", "4e", 0.3943, 0, 0], ["C", "4h", 0, 0.4335, 0.9307], ["O", "4h", 0, 0.2311, 0.9459], ["O", "4h", 0, 0.4667, 0.182], ["O", "8i", 0.1815, 0.0502, 0.3872]], "relaxed_in": "r²SCAN", "starting_structure": "a calculated one from the Materials Project"}, "values": {"host_band_gap_eV": 4.93, "stable_charges": [1, 0, -1], "transition_levels": [{"charges": "+1/0", "above_valence_band_eV": 3.28, "below_conduction_band_eV": 1.65}, {"charges": "0/-1", "above_valence_band_eV": 3.34, "below_conduction_band_eV": 1.59}]}, "ground_state": {"method": "r²SCAN", "program": "our DFT code", "energy_above_hull_meV_per_atom": 70, "magnetic_order": "none"}, "notes_on_the_results": {"notes": ["VASP then ran HSE06 on three of the defect's structures and on the perfect cell, with the atoms held. Those are the states that were stable in r²SCAN or might become so, and the hybrid hasn't tested any other charge. The valence-band top is the perfect cell's highest level, moved by r²SCAN's step from its k-point to the true top, and the gap of 4.9 eV is HSE06's by our DFT code.", "As the Fermi level rises through the gap, the defect's charge goes from +1 to 0, then −1. (+1/0) lies 3.28 eV above the valence-band top and 1.65 eV below the conduction-band bottom. (0/−1) lies 3.34 eV above the valence-band top and 1.59 eV below the conduction-band bottom.", "Counting from the valence-band top, the study from r²SCAN's energies, in the same gap, has (+1/0) at 3.14 eV; (0/−1) at 3.30 eV.", "At a charge of +1, it has 1 O at 0.98 Å. At a charge of 0, with one unpaired electron and 59% of the atoms' spin on one C and one O, it has 1 O at 0.97 Å. At a charge of −1, it has 1 C at 1.12 Å.", "The charge 0 is stable by only 0.03 eV, which is within this method's error, so it may not be stable at all. HSE06 often makes so wide a gap too narrow, by a few tenths of an eV or, in the widest, by over 2 eV, so levels may lie further from one edge or both than is given, and one just inside the true gap may be missed.", "The remaining notes are on the crystal's structure and ground state.", "The crystal's relaxation began in space group P2/m with 28 atoms in the primitive cell, and ended within 0.03 Å of the higher symmetry of space group Pmna.", "Learned potentials relaxed some other structures of this formula and put them higher, and DFT didn't calculate them, so one may still be lower."], "on_the_method": {"known_error": "This sort of defect wasn't checked systematically, but donors' levels deeper than 0.1 eV were 0.3 eV from measured ones on average, and anion vacancies' 0.5 eV."}}, "run_times": {"this_property": ["Our DFT code, r²SCAN single point (28 atoms, 24 k-points): 14 s on 4 vCPUs (AMD EPYC).", "Our DFT code, r²SCAN single point (28 atoms, 90 k-points): 12 s on 16 vCPUs (AMD EPYC).", "Our DFT code, HSE06 single point with band energies (28 atoms, 12 k-points, bands at 1 k-point): 77 s on 16 vCPUs (AMD EPYC).", "Our DFT code, r²SCAN single point with band energies (28 atoms, 54 k-points, bands at 4 k-points): 9 s on 16 vCPUs (AMD EPYC).", "Our DFT code, r²SCAN DFPT Γ-point phonons, permittivity and Born charges with their ground state (28 atoms, 24 k-points): 17 min on 16 vCPUs (AMD EPYC).", "pydefect, finite-size charge corrections, 14 runs: 2 to 3 s each on 4 vCPUs (AMD EPYC), summing to 34 s.", "Its runs, timed or not, include those on the perfect crystal, and the semilocal search for the defect's structures."]}}